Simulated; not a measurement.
{"formula": "CaScSe2", "space_group": "P4/nmm", "property": "orbital make-up of the electronic states", "method": {"name": "r²SCAN, with Löwdin's projections of the states", "program": "our DFT code", "known_error": "In our tests on 61 crystals, our DFT code and VASP agreed within 0.05 eV on a centre and 1 point on a share nine times in ten, but another choice of orbitals often changes a share by 10 to 60% of itself, and typically moves a centre by 0.1 eV, or by 0.3 for an early metal's d and 0.7 for a metal's p."}, "notes": ["Our DFT code projects the states on free atoms' orbitals, made orthogonal by Löwdin's method, and our own script averages over energy, so counts and shares are approximate.", "A shell's centre is the mean energy of the middle 80% of its filled states, over all its element's atoms, and its marks are the means around their 10% and 90% points. Its count includes its share of the bonds, so a formally empty shell has one too.", "Energies are from the Fermi level, and states are counted down to −17 eV. A shell may have gaps between its marks, so its centre is a mean and needn't be a level. Weight in a distant band can pull a mark far out, and the centre too.", "Densities of states are of both spins, and are converged to about 5%, except beside narrow peaks and in dips. Those at the Fermi level are averaged over about 0.1 eV, so beside a steep edge they take in its tail.", "The rest of the states lies in shells that aren't named, such as most elements' outer s, or in no orbital, as between the atoms. Most metals' empty p shells aren't projected on, so their neighbours' counts and shares take in part of that weight.", "The empty d shell of Ca is projected on for the shares, and not for the counts.", "The d shells of Ca and Sc are wide enough to take in part of the neighbours' states, so their weight in the filled states and at the Fermi level can be too high.", "These states are calculated without spin–orbit coupling, which would split Se 4p."], "values": {"filled_shells": {"Sc 3d": {"electrons_per_atom": 1.9, "centre_eV": -2.99, "lower_mark_eV": null, "upper_mark_eV": -0.2}, "Se 4p": {"electrons_per_atom": 5.1, "centre_eV": -4.64, "lower_mark_eV": -6.0, "upper_mark_eV": -3.6}}, "states_at_the_fermi_level_per_eV_per_atom": 0.35, "mean_states_per_eV_per_atom_in_ranges_from_the_fermi_level": {"−1.5 to 0 eV": 0.17, "−0.3 to 0 eV": 0.33, "0 to 0.3 eV": 0.43, "0 to 1.5 eV": 0.99}, "shares_at_the_fermi_level_percent": {"Sc 3d": 82, "Ca 3d": 7, "Se 4p": 6, "the rest": 6}, "states_at_the_fermi_level_per_eV_per_atom_of_its_element": {"Ca 3d": 0.097, "Sc 3d": 1.15, "Se 4p": 0.04}}, "structure": {"origin_choice": 2, "cell": {"a": 4.016, "c": 11.398}, "sites": [["Ca", "2c", 0.25, 0.25, 0.1285], ["Sc", "2c", 0.25, 0.25, 0.6165], ["Se", "2c", 0.25, 0.25, 0.3808], ["Se", "2c", 0.25, 0.25, 0.8652]], "relaxed_in": "r²SCAN", "starting_structure": "a calculated one from the Open Quantum Materials Database"}, "ground_state": {"method": "r²SCAN", "program": "our DFT code", "energy_above_hull_meV_per_atom": 66, "magnetic_order": "none"}, "notes_on_the_results": {"notes": ["Part of Sc 3d lies far down, among the s bands, which pull its lower mark down to −8.4 eV, so that isn't given as a value.", "Within 1.5 eV of the Fermi level the density of states, per eV and atom and averaged over about 0.1 eV, is highest (1.82) at +1.15 eV. Unaveraged, it is under 0.002, as in a gap or a very light band, from about −2.72 to −1.42 eV."]}, "run_times": {"this_property": ["Our DFT code, r²SCAN single point with density of states, 2 runs (8 atoms, 243 k-points, 1,536-point k-mesh for the density of states): 20 to 21 s each on 16 vCPUs (Intel Xeon).", "Of these, the runs added for the analysis of the shells (methods run: r²SCAN) used 5.3 vCPU-minutes.", "Of these, the runs added for the analysis of the Fermi level (methods run: r²SCAN) used 5.6 vCPU-minutes.", "A calculation may also rest on runs that weren't added for it."]}}